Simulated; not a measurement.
{"formula": "Y2ScN3", "space_group": "P-3m1", "property": "point defect", "of": {"defect": "interstitial N"}, "method": {"name": "r²SCAN supercell at one k-point, searched from several starting structures in PBEsol, relaxed in VASP, given its energies by single points in our DFT code, corrected for its size, and set against HSE06's band edges", "program": "VASP 6.6.1 for the supercells' structures, with our DFT code for their energies, our DFT code for the band edges and the permittivity, and pydefect 0.10.1 for the correction", "known_error": "This sort of defect wasn't checked systematically, but donors' levels deeper than 0.1 eV were 0.4 eV from measured ones on average, and anion vacancies' 0.6 eV; formation energies were 0.5 eV off for Schottky and Frenkel pairs, nearly all in halides, and a like calculation of neutral oxygen vacancies was 0.8 eV off. All those tests but the oxygen vacancies' had VASP's energies for the supercells, and not our DFT code's. The cells weren't relaxed again in our DFT code, which would usually change the energies only slightly. A capture's relaxation and emission peak are more sensitive to that."}, "notes": ["Charges from +3 to −3 were calculated, in a supercell of 54 atoms whose images lie 10.1 Å apart. There, at one mean-value k-point, away from Γ, VASP relaxed 25 defect structures with PBEsol, and then, with r²SCAN, the best at each charge that the defect held. A relaxation stops, often at its first step in the second functional, once it is predicted to gain under 4 meV more in the first or 8 meV in the second, and that gain is counted. One that runs out of steps may have up to 50 meV left. The size correction (after Kumagai and Oba) uses a static permittivity of 67 to 70 by axis."], "caution": "Some of these results are doubtful; see the notes after them.", "structure": {"cell": {"a": 3.373, "c": 8.256}, "sites": [["Y", "2d", "1/3", "2/3", 0.3266], ["Sc", "1a", 0, 0, 0], ["N", "1b", 0, 0, 0.5], ["N", "2d", "1/3", "2/3", 0.8458]], "relaxed_in": "r²SCAN", "starting_structure": "a calculated one from the Open Quantum Materials Database"}, "values": {"host_band_gap_eV": 0.99, "stable_charges": [2, 1, 0, -1], "transition_levels": [{"charges": "+2/+1", "above_valence_band_eV": 0.44, "below_conduction_band_eV": 0.55}, {"charges": "+1/0", "above_valence_band_eV": 0.77, "below_conduction_band_eV": 0.22}, {"charges": "0/-1", "above_valence_band_eV": 0.88, "below_conduction_band_eV": 0.11}], "formation_energy_with_fermi_level_at_valence_band_top_eV": {"+3": 2.86, "+2": 2.73, "+1": 3.17, "0": 3.94, "-1": 4.83}, "formation_energy_with_fermi_level_in_mid_gap_eV": 3.67, "growth_for_these_energies": {"favours_the_defect": "most", "chemical_potentials_from_elements_at_0_K_eV": {"N": -1.03}, "in_equilibrium_with": ["the phases into which the crystal would decompose, in its place", "N₂ gas at 1000 K and 1 bar"]}, "opposite_growth": {"chemical_potentials_from_elements_at_0_K_eV": {"N": -3.92}, "in_equilibrium_with": ["the phases into which the crystal would decompose, in its place", "elemental Y", "solid YN from the Materials Project"], "adds_to_formation_energy_eV": 2.89}, "unpaired_electrons": {"+2": 1, "+1": 2, "0": 1, "-1": 0}, "capture_of_a_carrier": {"charge_before": 2, "captures": "electron", "zero_phonon_line_eV": 0.55, "relaxation_energy_eV": 0.38, "mean_phonon_energy_meV": null, "huang_rhys_factor": null, "classical_barrier_to_nonradiative_capture_eV": null, "emission_peak_if_radiative_eV": null, "emission_width_at_300_K_eV": null}}, "ground_state": {"method": "r²SCAN", "program": "our DFT code", "energy_above_hull_meV_per_atom": 51, "magnetic_order": "none"}, "notes_on_the_results": {"notes": ["Aligned by the mean electrostatic potential, HSE06's valence-band top lies 0.45 eV below r²SCAN's, and its conduction-band bottom 0.07 eV above r²SCAN's, whose gap is 0.46 eV with the supercell's settings. Unless it is said below, a deep level stays put while those edges move, so its depth changes by that edge's shift.", "The formation energies and levels are from single points in our DFT code with r²SCAN, at the same k-point, on the structures that VASP relaxed: the perfect cell's and the defect's at charges of +3, +2, +1, 0, −1, −2 and −3. The elements' energies are our DFT code's too, as the chemical potentials are. The structures, the spins, the orbitals that decide which states count and the relaxation that follows a capture are VASP's. So are r²SCAN's own gap and band edges above.", "At a charge of −1, it has 1 N at 1.33 Å. At a charge of 0, with one unpaired electron and 51% of the atoms' spin on two N, it has 1 N at 1.30 Å. At a charge of +1, with two unpaired electrons and 62% of the atoms' spin on two N, it has 1 N at 1.28 Å. At a charge of +2, with one unpaired electron and 66% of the atoms' spin on two N, it has 1 N at 1.21 Å.", "At a charge of +3 it or the atoms near it can rearrange, but the best such structure that was found misses being stable by 0.14 eV where it comes nearest: it has 1 N at 1.20 Å.", "These energies put the crystal 51 meV per atom above its competing phases of other formulas, so it is taken as level with them, which narrows the chemical potentials' range or fixes them. From its element at 0 K, whatever else that would form, it costs 1.03 eV less.", "At a charge of +2 the defect can capture an electron from the conduction-band bottom, which frees 0.55 eV. The atoms then move, and give 0.38 eV to phonons, so the emission peaks at 0.17 eV. Of that relaxation, 0.22 eV is the correction for the cell's size, mostly for the ions' polarisation beyond it. The motion and its forces are only those within the cell. By the forces that set off that motion, the phonons' mean energy is 113 meV, and so the Huang–Rhys factor is 3.4. That makes the band 0.49 eV wide at half its height in the cold, and 0.50 eV at 300 K. The two states' parabolas cross 0.02 eV up, which is the classical barrier to capture without light. Any error in HSE06's gap passes into these energies. The atoms' path between the two charges isn't known, so the phonons' energy, the Huang–Rhys factor and the barrier can't be trusted. By these energies so much of what the capture frees goes to phonons that it would hardly give light, so its peak and width are only for information. In our tests in GaN, this method's emission peaks were 0.15 to 0.9 eV too low.", "With the Fermi level at the valence-band top, the formation energy is 8.71 eV at a charge of −2 and 10.33 eV at −3. By these runs those charges are never stable, and in a larger cell the defect may not keep them.", "N₂ is taken as no richer than at 1000 K and 1 bar, and all else is at 0 K. No growth is in equilibrium with so unstable a crystal. Its own atoms' chemical potentials are on average 0.05 eV higher than those that are used, and one element's may be many times that, which would shift the formation energies, but not the levels.", "The level (+2/+1) lies inside r²SCAN's own valence band, and would leave the gap if it moved with that edge to HSE06's. The level (0/−1) lies so near the conduction-band bottom that the charge −1 may not be stable. The charge 0 is stable by only 0.05 eV, which is within this method's error, so it may not be stable at all. Each charge's spin was chosen at a k-point that splits degenerate levels, and in PBEsol unless another came close there, so a higher one may be the true one. Only its likeliest places were calculated, so a lower one may have been missed. Only the nearest neighbours are listed, so longer bonds may be left out.", "The remaining notes are on the crystal's structure and ground state.", "In r²SCAN, a gap as narrow as this crystal's is often half the real one, or less."]}, "run_times": {"this_property": ["Our DFT code, r²SCAN single point, 9 runs: from 4 s (6 atoms, 144 k-points) to 66 s (55 atoms, 1 k-point, spin-polarised, charged cell) on 4 vCPUs (Intel Xeon), summing to 5.5 min.", "Our DFT code, HSE06 single point with band energies (6 atoms, 243 k-points, bands at 1 k-point): 21 s on 16 vCPUs (AMD EPYC).", "Our DFT code, r²SCAN single point with band energies (6 atoms, 243 k-points, bands at 4 k-points): 7 s on 4 vCPUs (Intel Xeon Platinum 8488C).", "Our DFT code, r²SCAN DFPT Γ-point phonons, permittivity and Born charges with their ground state (6 atoms, 243 k-points, 1,125-point k-mesh for the density and further k-points of its own for the field's response): 87 s on 4 vCPUs (AMD EPYC 9R45).", "pydefect, finite-size charge corrections, 31 runs: 1 to 3 s each on 4 vCPUs, summing to 62 s.", "Its runs, timed or not, include those on the perfect crystal, and any on an element, but not those behind its hull of competing phases."]}}